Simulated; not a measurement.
{"material": "AgZn on SiGe(001)", "family": "metallic compounds on silicon and germanium", "design": {"semiconductor": "SiGe", "face": "(001)", "contact": "AgZn"}, "name": "AgZn on SiGe(001)", "semiconductor": "SiGe", "semiconductor_face": "(001)", "contact": "AgZn", "contact_structure": "relaxed from COD 9008800", "contact_space_group": "Pm-3m", "spin": "none, so any magnetic order is left out", "terminating_element": null, "segregated_element": null, "method": "Periodic cells of alternating semiconductor and contact, each with two interfaces and its own orientation of the contact, which takes the strain. The learned potential PET-MAD chose each cell's endings and arrangement. Our DFT code then relaxed all but the semiconductor's middle in r²SCAN (PAW, 480 eV). A barrier joins r²SCAN's Fermi level to the bulk's HSE06 band edges through the electrostatic potential in that middle, with spin–orbit coupling in the valence edge. It and the interface energy are means of the cell's two interfaces. The interface energy is against the bulk semiconductor and the strained contact, whose strain energy is the learned potential's, at the chemical potentials given, which are in the middle of any range that is left free, and against the pure element for any added atoms. That with no reservoir has each cell at the potentials that favour it least, of those that the two crystals allow. A relaxation has settled once its forces are under 0.12 eV/Å and the next step promises under 0.03 eV, or once they are under 0.35 eV/Å and two steps have gained under 0.03 eV.", "check_against_measurements": {"summary": "This method failed its comparison with measurements on such contacts. Against published barriers of 12 compound contacts on Si and Ge, half of them sputtered nitrides and most with one reading, it was 0.30 eV off (root mean square). The difference between two contacts was 0.36 eV off, which is worse than the 0.26 eV of predicting none, and had the right sign in only 7 of 18 pairs that differ by 0.2 eV or more. Three of the nitrides, including the worst miss, had an amorphous layer at the interface, which the calculation lacks, but it fails without them too. SiGe and interface energies are unchecked. So these values are this method's, and aren't known to be a real contact's.", "properties": {}}, "notes": ["every interface is clean and at 0 K; the search lets the outer 3 to 4 Å of each crystal mix, which for a reactive metal can take up most or all of the contact, as that may be only 11 Å thick", "the search is short and can miss the lowest arrangement, and the barriers have no image lowering or band bending", "the k-mesh is shifted to leave out the zone's centre, so states at a band's very edge aren't sampled; a negative barrier means that the Fermi level lies in the band, and its size is rough", "VASP supplied the band edges' small steps from the k-mesh to the true extrema, and the spin–orbit shift", "SiGe is an ordered crystal, which stands for the alloy with equal parts"], "electron_barrier_eV": 0.76, "hole_barrier_eV": 0.27, "hse06_band_gap_eV": 1.03, "interface_energy_J_per_m2": 0.85, "interface_energy_with_no_reservoir_J_per_m2": 0.87, "values_are": "means over the cells", "cells_without_a_result": 0, "barrier_standard_error_eV": 0.08, "barrier_standard_error_is": "from the 0.14 eV by which such a contact's cells usually scatter", "chemical_potentials_against_the_elements_eV": {"Si": 0.01, "Ge": 0.01, "Ag": -0.03, "Zn": -0.03}, "cells": [{"contact_face": "(100)", "contact_strains_percent": [-1.3, -1.3], "area_angstrom2": 76.9, "formula": "Ag35Ge45Si41Zn39", "electron_barrier_eV": 0.78, "hole_barrier_eV": 0.25, "interface_energy_J_per_m2": 0.92, "rough_electron_barriers_at_the_semiconductors_upper_and_lower_faces_from_the_field_in_its_middle_eV": [0.72, 0.84], "k_mesh": [4, 4, 1], "largest_force_eV_per_angstrom": 0.045, "relaxation_settled": true, "thickest_mixed_layer_angstrom": 0.3, "contact_atoms": 74, "contact_atoms_over_3.6_angstrom_from_the_semiconductors": 54, "structure_from_the_learned_potential": {"lattice_angstrom": [[3.921, 7.841, 0.0], [-7.841, 3.921, 0.0], [-2.772, 2.382, 39.627]], "species": ["Zn", "Zn", "Zn", "Zn", "Zn", "Zn", "Zn", "Zn", "Ag", "Ag", "Ag", "Ag", "Ag", "Ag", "Ag", "Ag", "Zn", "Zn", "Zn", "Zn", "Zn", "Zn", "Zn", "Zn", "Si", "Ag", "Ge", "Ge", "Ge", "Ge", "Ge", "Si", "Si", "Si", "Si", "Si", "Ge", "Ge", "Ge", "Ge", "Ge", "Si", "Si", "Si", "Si", "Si", "Ge", "Ge", "Ge", "Ge", "Ge", "Si", "Si", "Si", "Si", "Si", "Ge", "Ge", "Ge", "Ge", "Ge", "Si", "Si", "Si", "Si", "Si", "Ge", "Ge", "Ge", "Ge", "Ge", "Si", "Si", "Si", "Si", "Si", "Ge", "Ge", "Ge", "Ge", "Ge", "Si", "Si", "Si", "Si", "Si", "Ge", "Ge", "Ge", "Ge", "Ge", "Si", "Si", "Si", "Si", "Si", "Ge", "Ge", "Ge", "Ge", "Ge", "Si", "Si", "Si", "Si", "Si", "Ge", "Ge", "Ge", "Ge", "Ge", "Ag", "Ag", "Zn", "Zn", "Zn", "Zn", "Zn", "Zn", "Zn", "Ag", "Ag", "Ag", "Ag", "Ag", "Ag", "Ag", "Ag", "Zn", "Zn", "Zn", "Zn", "Zn", "Zn", "Zn", "Zn", "Ag", "Ag", "Ag", "Ag", "Ag", "Ag", "Ag", "Ag", "Zn", "Zn", "Zn", "Zn", "Zn", "Zn", "Zn", "Zn", "Ag", "Ag", "Ag", "Ag", "Ag", "Ag", "Ag", "Ag"], "cartesian_positions_angstrom": [[-1.637, 8.958, -16.05], [-4.259, 8.085, -16.02], [-2.28, 2.162, -16.028], [2.618, 6.998, -15.958], [-3.285, 5.116, -15.96], [-0.587, 5.918, -15.915], [-6.523, 4.035, -15.896], [0.382, 3.044, -15.886], [-4.381, 3.063, -14.606], [0.444, 8.02, -14.59], [1.586, 5.018, -14.351], [-5.302, 6.218, -14.356], [-2.434, 7.044, -14.219], [-3.466, 9.87, -14.103], [-1.489, 3.998, -14.168], [-0.581, 1.108, -14.147], [-5.97, 4.115, -12.897], [-0.383, 6.068, -12.814], [-1.296, 8.993, -12.752], [-3.566, 4.939, -12.74], [1.932, 7.061, -12.673], [-2.807, 2.131, -12.642], [0.681, 3.198, -12.619], [-3.855, 7.901, -12.118], [-0.045, 0.036, -11.597], [-1.501, 4.139, -11.28], [-3.891, 5.956, -10.52], [-3.947, 9.701, -10.41], [-0.019, 9.108, -10.429], [0.028, 6.526, -10.376], [0.025, 2.084, -10.383], [-1.945, 9.735, -9.058], [-1.972, 5.955, -9.067], [-1.995, 1.943, -9.057], [-5.824, 5.886, -9.064], [1.945, 5.916, -9.023], [-5.848, 3.9, -7.688], [-1.987, 3.945, -7.681], [1.939, 3.926, -7.656], [2.009, 7.848, -7.596], [-1.989, 7.851, -7.577], [0.01, 7.843, -6.241], [-3.918, 3.927, -6.256], [-3.957, 7.848, -6.23], [0.049, -0.001, -6.243], [-0.025, 3.914, -6.266], [-3.921, 1.96, -4.852], [-3.921, 5.881, -4.852], [-3.921, 9.802, -4.852], [0.0, 1.96, -4.852], [0.0, 5.881, -4.852], [1.96, 5.881, -3.465], [-1.96, 1.96, -3.465], [-1.96, 5.881, -3.465], [-1.96, 9.802, -3.465], [-5.881, 5.881, -3.465], [1.96, 7.841, -2.079], [-1.96, 3.921, -2.079], [-1.96, 7.841, -2.079], [-5.881, 3.921, -2.079], [1.96, 3.921, -2.079], [-3.921, 7.841, -0.693], [0.0, 0.0, -0.693], [0.0, 3.921, -0.693], [0.0, 7.841, -0.693], [-3.921, 3.921, -0.693], [-3.921, 9.802, 0.693], [0.0, 1.96, 0.693], [0.0, 5.881, 0.693], [-3.921, 1.96, 0.693], [-3.921, 5.881, 0.693], [-1.96, 5.881, 2.079], [-1.96, 9.802, 2.079], [-5.881, 5.881, 2.079], [1.96, 5.881, 2.079], [-1.96, 1.96, 2.079], [-1.96, 7.841, 3.465], [-5.881, 3.921, 3.465], [1.96, 3.921, 3.465], [1.96, 7.841, 3.465], [-1.96, 3.921, 3.465], [0.0, 3.921, 4.852], [0.0, 7.841, 4.852], [-3.921, 3.921, 4.852], [-3.921, 7.841, 4.852], [0.0, 0.0, 4.852], [0.02, 5.874, 6.254], [-3.92, 1.956, 6.246], [-3.93, 5.877, 6.232], [-3.934, 9.81, 6.242], [0.002, 1.961, 6.244], [-1.966, 5.819, 7.6], [-1.977, 9.848, 7.617], [-5.882, 5.944, 7.639], [-1.954, 1.894, 7.641], [1.976, 5.884, 7.686], [-2.005, 7.82, 8.89], [-5.885, 3.999, 9.007], [-1.953, 3.839, 9.005], [1.978, 3.949, 9.114], [1.975, 7.82, 9.126], [-3.924, 3.914, 10.391], [-0.128, 7.833, 10.366], [-3.833, 7.827, 10.452], [-0.032, 3.899, 10.459], [-7.769, 3.953, 10.557], [-0.608, 9.812, 11.673], [-0.505, 5.886, 11.732], [-3.559, 5.834, 11.808], [-3.179, 9.768, 11.765], [0.148, 2.036, 11.989], [1.738, 8.39, 12.537], [-5.501, 4.821, 13.459], [-2.074, 5.665, 13.79], [0.71, 6.224, 13.838], [-4.094, 11.092, 13.89], [1.415, 3.402, 13.953], [-1.343, 2.63, 13.973], [-3.087, 8.63, 14.042], [-0.25, 9.506, 14.071], [-3.269, 3.792, 15.368], [1.737, 8.217, 15.393], [-4.179, 6.561, 15.342], [-1.248, 7.483, 15.559], [2.531, 5.305, 15.494], [-0.392, 4.498, 15.616], [-2.112, 10.579, 15.651], [0.598, 1.417, 15.68], [-0.09, 9.456, 17.029], [-1.44, 2.44, 17.075], [-3.313, 8.452, 17.143], [0.714, 6.474, 17.17], [3.509, 7.245, 17.187], [1.718, 3.392, 17.18], [-2.378, 5.583, 17.196], [-5.044, 4.717, 17.192], [2.57, 5.4, 18.873], [-4.2, 6.529, 18.97], [-1.268, 7.533, 18.662], [-0.339, 4.444, 18.591], [0.626, 1.475, 18.708], [-2.158, 10.43, 18.61], [-3.223, 3.527, 18.836], [1.657, 8.393, 18.877], [3.745, 7.382, 20.387], [-3.109, 8.539, 20.389], [-0.407, 9.396, 20.415], [0.523, 6.376, 20.389], [1.478, 3.465, 20.412], [-5.288, 4.456, 20.424], [-2.109, 5.508, 20.377], [-1.184, 2.604, 20.392], [2.628, 5.441, 21.907], [-4.194, 6.477, 21.901], [-1.305, 7.425, 22.156], [-0.331, 4.491, 22.225], [0.65, 1.56, 22.116], [-2.248, 10.359, 22.168], [-3.21, 3.524, 21.923], [1.655, 8.429, 21.841]]}, "structure_relaxed_in_r2scan": {"lattice_angstrom": [[3.921, 7.841, 0.0], [-7.841, 3.921, 0.0], [-2.782, 2.39, 39.532]], "species": ["Zn", "Zn", "Zn", "Zn", "Zn", "Zn", "Zn", "Zn", "Ag", "Ag", "Ag", "Ag", "Ag", "Ag", "Ag", "Ag", "Zn", "Zn", "Zn", "Zn", "Zn", "Zn", "Zn", "Zn", "Si", "Ag", "Ge", "Ge", "Ge", "Ge", "Ge", "Si", "Si", "Si", "Si", "Si", "Ge", "Ge", "Ge", "Ge", "Ge", "Si", "Si", "Si", "Si", "Si", "Ge", "Ge", "Ge", "Ge", "Ge", "Si", "Si", "Si", "Si", "Si", "Ge", "Ge", "Ge", "Ge", "Ge", "Si", "Si", "Si", "Si", "Si", "Ge", "Ge", "Ge", "Ge", "Ge", "Si", "Si", "Si", "Si", "Si", "Ge", "Ge", "Ge", "Ge", "Ge", "Si", "Si", "Si", "Si", "Si", "Ge", "Ge", "Ge", "Ge", "Ge", "Si", "Si", "Si", "Si", "Si", "Ge", "Ge", "Ge", "Ge", "Ge", "Si", "Si", "Si", "Si", "Si", "Ge", "Ge", "Ge", "Ge", "Ge", "Ag", "Ag", "Zn", "Zn", "Zn", "Zn", "Zn", "Zn", "Zn", "Ag", "Ag", "Ag", "Ag", "Ag", "Ag", "Ag", "Ag", "Zn", "Zn", "Zn", "Zn", "Zn", "Zn", "Zn", "Zn", "Ag", "Ag", "Ag", "Ag", "Ag", "Ag", "Ag", "Ag", "Zn", "Zn", "Zn", "Zn", "Zn", "Zn", "Zn", "Zn", "Ag", "Ag", "Ag", "Ag", "Ag", "Ag", "Ag", "Ag"], "cartesian_positions_angstrom": [[-1.634, 8.981, -16.052], [-4.277, 8.085, -16.004], [-2.258, 2.108, -15.992], [2.624, 7.002, -15.968], [-3.303, 5.123, -15.938], [-0.575, 5.926, -15.904], [-6.509, 4.006, -15.908], [0.402, 3.031, -15.872], [-4.361, 3.065, -14.597], [0.426, 8.007, -14.583], [1.571, 5.04, -14.34], [-5.314, 6.211, -14.334], [-2.45, 7.052, -14.227], [-3.471, 9.872, -14.096], [-1.486, 3.987, -14.193], [-0.539, 1.074, -14.126], [-5.94, 4.077, -12.865], [-0.432, 6.081, -12.798], [-1.308, 8.986, -12.732], [-3.544, 4.951, -12.709], [1.886, 7.1, -12.636], [-2.779, 2.094, -12.654], [0.697, 3.199, -12.599], [-3.8, 7.887, -12.109], [-0.049, 0.043, -11.588], [-1.486, 4.098, -11.29], [-3.878, 5.942, -10.476], [-3.958, 9.69, -10.408], [-0.014, 9.116, -10.407], [0.008, 6.526, -10.356], [0.036, 2.077, -10.364], [-1.952, 9.741, -9.055], [-1.966, 5.965, -9.024], [-1.987, 1.942, -9.04], [-5.822, 5.888, -9.044], [1.937, 5.902, -9.02], [-5.851, 3.9, -7.681], [-1.984, 3.94, -7.67], [1.94, 3.925, -7.642], [2.007, 7.841, -7.6], [-1.991, 7.864, -7.564], [0.014, 7.844, -6.239], [-3.921, 3.926, -6.251], [-3.959, 7.851, -6.222], [0.045, -0.002, -6.242], [-0.019, 3.91, -6.257], [-3.921, 1.96, -4.852], [-3.921, 5.881, -4.852], [-3.921, 9.802, -4.852], [0.0, 1.96, -4.852], [0.0, 5.881, -4.852], [1.96, 5.881, -3.465], [-1.96, 1.96, -3.465], [-1.96, 5.881, -3.465], [-1.96, 9.802, -3.465], [-5.881, 5.881, -3.465], [1.96, 7.841, -2.079], [-1.96, 3.921, -2.079], [-1.96, 7.841, -2.079], [-5.881, 3.921, -2.079], [1.96, 3.921, -2.079], [-3.921, 7.841, -0.693], [0.0, 0.0, -0.693], [0.0, 3.921, -0.693], [0.0, 7.841, -0.693], [-3.921, 3.921, -0.693], [-3.921, 9.802, 0.693], [0.0, 1.96, 0.693], [0.0, 5.881, 0.693], [-3.921, 1.96, 0.693], [-3.921, 5.881, 0.693], [-1.96, 5.881, 2.079], [-1.96, 9.802, 2.079], [-5.881, 5.881, 2.079], [1.96, 5.881, 2.079], [-1.96, 1.96, 2.079], [-1.96, 7.841, 3.465], [-5.881, 3.921, 3.465], [1.96, 3.921, 3.465], [1.96, 7.841, 3.465], [-1.96, 3.921, 3.465], [0.0, 3.921, 4.852], [0.0, 7.841, 4.852], [-3.921, 3.921, 4.852], [-3.921, 7.841, 4.852], [0.0, 0.0, 4.852], [0.014, 5.875, 6.256], [-3.925, 1.955, 6.246], [-3.932, 5.877, 6.232], [-3.938, 9.813, 6.24], [-0.003, 1.96, 6.245], [-1.972, 5.822, 7.606], [-1.982, 9.843, 7.614], [-5.884, 5.938, 7.638], [-1.96, 1.908, 7.641], [1.972, 5.888, 7.682], [-2.017, 7.824, 8.896], [-5.881, 3.992, 9.004], [-1.957, 3.848, 9.018], [1.978, 3.948, 9.102], [1.968, 7.827, 9.122], [-3.93, 3.906, 10.405], [-0.145, 7.854, 10.361], [-3.844, 7.832, 10.458], [-0.023, 3.907, 10.456], [-7.767, 3.96, 10.533], [-0.635, 9.815, 11.702], [-0.453, 5.905, 11.726], [-3.566, 5.831, 11.805], [-3.207, 9.786, 11.765], [0.15, 2.038, 11.993], [1.752, 8.376, 12.538], [-5.513, 4.835, 13.463], [-2.05, 5.662, 13.759], [0.723, 6.253, 13.87], [-4.092, 11.106, 13.923], [1.408, 3.463, 13.918], [-1.366, 2.638, 13.967], [-3.031, 8.64, 14.045], [-0.241, 9.465, 14.098], [-3.291, 3.802, 15.364], [1.755, 8.214, 15.417], [-4.17, 6.576, 15.331], [-1.254, 7.452, 15.566], [2.538, 5.283, 15.525], [-0.417, 4.498, 15.619], [-2.099, 10.614, 15.661], [0.619, 1.443, 15.687], [-0.109, 9.432, 17.02], [-1.428, 2.447, 17.063], [-3.294, 8.465, 17.146], [0.712, 6.46, 17.17], [3.531, 7.248, 17.2], [1.722, 3.392, 17.199], [-2.396, 5.588, 17.212], [-5.046, 4.741, 17.203], [2.577, 5.4, 18.839], [-4.202, 6.545, 18.973], [-1.272, 7.527, 18.632], [-0.352, 4.432, 18.566], [0.633, 1.476, 18.71], [-2.146, 10.435, 18.599], [-3.223, 3.518, 18.782], [1.662, 8.396, 18.818], [3.733, 7.389, 20.349], [-3.117, 8.556, 20.356], [-0.397, 9.404, 20.368], [0.516, 6.357, 20.335], [1.47, 3.479, 20.379], [-5.264, 4.456, 20.384], [-2.107, 5.506, 20.351], [-1.179, 2.577, 20.364], [2.617, 5.458, 21.873], [-4.206, 6.467, 21.888], [-1.316, 7.434, 22.101], [-0.338, 4.483, 22.18], [0.685, 1.554, 22.052], [-2.259, 10.36, 22.105], [-3.194, 3.529, 21.847], [1.635, 8.407, 21.762]]}}, {"contact_face": "(110)", "contact_strains_percent": [-1.3, -7.0], "area_angstrom2": 76.9, "formula": "Ag35Ge45Si40Zn37", "electron_barrier_eV": 0.71, "hole_barrier_eV": 0.32, "interface_energy_J_per_m2": 0.74, "k_mesh": [4, 4, 1], "largest_force_eV_per_angstrom": 0.068, "relaxation_settled": true, "thickest_mixed_layer_angstrom": 0.0, "contact_atoms": 72, "contact_atoms_over_3.6_angstrom_from_the_semiconductors": 50, "structure_from_the_learned_potential": {"lattice_angstrom": [[3.921, 7.841, 0.0], [-7.841, 3.921, 0.0], [1.403, -3.134, 38.686]], "species": ["Zn", "Zn", "Zn", "Zn", "Zn", "Zn", "Ag", "Ag", "Ag", "Ag", "Ag", "Ag", "Ag", "Ag", "Ag", "Ag", "Ag", "Ag", "Zn", "Zn", "Zn", "Zn", "Zn", "Zn", "Ge", "Ge", "Ge", "Ge", "Ge", "Si", "Si", "Si", "Si", "Si", "Ge", "Ge", "Ge", "Ge", "Ge", "Si", "Si", "Si", "Si", "Si", "Ge", "Ge", "Ge", "Ge", "Ge", "Si", "Si", "Si", "Si", "Si", "Ge", "Ge", "Ge", "Ge", "Ge", "Si", "Si", "Si", "Si", "Si", "Ge", "Ge", "Ge", "Ge", "Ge", "Si", "Si", "Si", "Si", "Si", "Ge", "Ge", "Ge", "Ge", "Ge", "Si", "Si", "Si", "Si", "Si", "Ge", "Ge", "Ge", "Ge", "Ge", "Si", "Si", "Si", "Si", "Si", "Ge", "Ge", "Ge", "Ge", "Ge", "Si", "Si", "Si", "Si", "Si", "Ge", "Ge", "Ge", "Ge", "Ge", "Zn", "Zn", "Zn", "Zn", "Zn", "Ag", "Zn", "Ag", "Zn", "Ag", "Ag", "Ag", "Ag", "Ag", "Ag", "Ag", "Ag", "Zn", "Ag", "Zn", "Zn", "Zn", "Zn", "Zn", "Zn", "Zn", "Zn", "Zn", "Zn", "Zn", "Ag", "Ag", "Ag", "Ag", "Ag", "Ag", "Zn", "Zn", "Zn", "Zn", "Zn", "Zn", "Ag", "Ag", "Ag", "Ag", "Ag", "Ag"], "cartesian_positions_angstrom": [[-3.755, 5.812, -15.416], [0.783, 8.469, -15.427], [3.487, 7.118, -15.372], [1.53, 3.164, -15.339], [-1.751, 9.735, -15.388], [-1.154, 4.529, -15.39], [-4.029, 8.446, -14.807], [1.136, 5.824, -14.817], [-0.785, 1.916, -14.818], [-1.458, 7.112, -14.755], [-3.426, 3.227, -14.746], [-6.009, 4.444, -14.592], [2.142, 7.815, -13.006], [-5.036, 6.496, -12.93], [-0.471, 9.069, -12.916], [-2.473, 5.152, -12.884], [0.177, 3.864, -12.884], [-3.102, 10.41, -12.707], [2.43, 5.242, -12.532], [-2.713, 7.781, -12.44], [-2.109, 2.545, -12.458], [-0.146, 6.538, -12.404], [0.512, 1.213, -12.321], [-4.775, 4.003, -11.995], [-3.98, 2.141, -10.503], [-3.883, 6.409, -10.409], [-3.876, 9.141, -10.378], [0.01, 5.259, -10.311], [-0.011, 2.641, -10.327], [-2.017, 2.063, -9.098], [1.997, 5.754, -9.037], [-1.949, 9.743, -9.06], [-5.869, 6.005, -9.04], [-1.962, 5.852, -9.018], [1.987, 7.846, -7.77], [-5.917, 3.938, -7.731], [-1.881, 7.82, -7.614], [-2.051, 3.927, -7.585], [-5.855, 7.84, -7.507], [0.073, 7.838, -6.261], [-4.002, 3.924, -6.24], [-3.86, 7.837, -6.216], [-0.012, 0.008, -6.294], [-0.039, 3.923, -6.228], [-3.921, 1.96, -4.852], [-3.921, 5.881, -4.852], [-3.921, 9.802, -4.852], [0.0, 1.96, -4.852], [0.0, 5.881, -4.852], [1.96, 5.881, -3.465], [-1.96, 1.96, -3.465], [-1.96, 5.881, -3.465], [-1.96, 9.802, -3.465], [-5.881, 5.881, -3.465], [1.96, 7.841, -2.079], [-1.96, 3.921, -2.079], [-1.96, 7.841, -2.079], [-5.881, 3.921, -2.079], [1.96, 3.921, -2.079], [-3.921, 7.841, -0.693], [0.0, 0.0, -0.693], [0.0, 3.921, -0.693], [0.0, 7.841, -0.693], [-3.921, 3.921, -0.693], [-3.921, 9.802, 0.693], [0.0, 1.96, 0.693], [0.0, 5.881, 0.693], [-3.921, 1.96, 0.693], [-3.921, 5.881, 0.693], [-1.96, 5.881, 2.079], [-1.96, 9.802, 2.079], [-5.881, 5.881, 2.079], [1.96, 5.881, 2.079], [-1.96, 1.96, 2.079], [-1.96, 7.841, 3.465], [-5.881, 3.921, 3.465], [1.96, 3.921, 3.465], [1.96, 7.841, 3.465], [-1.96, 3.921, 3.465], [0.0, 3.921, 4.852], [0.0, 7.841, 4.852], [-3.921, 3.921, 4.852], [-3.921, 7.841, 4.852], [0.0, 0.0, 4.852], [-0.005, 5.88, 6.232], [-3.944, 1.969, 6.257], [-3.921, 5.88, 6.245], [-3.897, 9.79, 6.256], [0.006, 1.96, 6.233], [1.96, 5.818, 7.601], [-1.962, 2.021, 7.602], [-1.959, 5.952, 7.634], [-5.884, 5.807, 7.636], [-1.962, 9.796, 7.718], [1.96, 7.838, 8.864], [-5.888, 7.746, 9.002], [-1.956, 4.014, 9.0], [-5.891, 3.908, 9.145], [-1.951, 7.843, 9.15], [-0.004, 3.91, 10.407], [0.14, 7.826, 10.406], [3.782, 7.845, 10.401], [-3.861, 3.971, 10.491], [-3.986, 7.78, 10.496], [0.658, 5.843, 11.698], [-3.35, 1.958, 11.723], [-4.485, 9.795, 11.73], [-0.662, 1.978, 11.7], [-3.957, 5.874, 11.978], [-2.845, 7.825, 13.606], [-5.045, 4.051, 13.653], [-0.022, 3.981, 14.52], [-0.309, 6.6, 13.841], [0.291, 1.366, 13.872], [-0.636, 9.282, 14.065], [-2.131, 2.639, 13.892], [-3.315, 10.425, 14.077], [2.094, 5.317, 13.895], [-2.529, 5.215, 14.153], [-5.33, 6.668, 14.193], [1.947, 7.897, 14.572], [-1.662, 7.293, 16.02], [-3.644, 3.355, 16.058], [-4.245, 8.537, 16.078], [-6.228, 4.588, 16.061], [-0.977, 2.054, 16.322], [1.398, 3.251, 16.799], [0.93, 5.902, 16.307], [-1.448, 4.717, 16.777], [-1.977, 9.858, 16.739], [-3.946, 5.946, 16.751], [3.337, 7.185, 16.798], [0.531, 8.623, 16.788], [0.378, 1.329, 18.536], [2.335, 5.252, 18.517], [-2.398, 2.72, 18.5], [-0.433, 6.643, 18.496], [-4.938, 3.986, 18.448], [-2.958, 7.904, 18.442], [1.932, 7.911, 19.031], [-0.034, 3.983, 19.037], [-0.702, 9.223, 19.179], [-2.665, 5.302, 19.155], [-3.267, 10.504, 19.18], [-5.228, 6.588, 19.19], [3.185, 7.28, 21.561], [1.23, 3.358, 21.54], [0.593, 8.568, 21.606], [-1.304, 4.628, 21.55], [-1.939, 9.838, 21.638], [-3.962, 5.951, 21.589], [0.939, 5.97, 20.862], [-1.042, 2.022, 20.889], [-1.68, 7.242, 20.952], [-3.63, 3.354, 20.946], [-4.276, 8.577, 20.99], [-6.244, 4.625, 21.003]]}, "structure_relaxed_in_r2scan": {"lattice_angstrom": [[3.921, 7.841, 0.0], [-7.841, 3.921, 0.0], [1.336, -3.145, 38.541]], "species": ["Zn", "Zn", "Zn", "Zn", "Zn", "Zn", "Ag", "Ag", "Ag", "Ag", "Ag", "Ag", "Ag", "Ag", "Ag", "Ag", "Ag", "Ag", "Zn", "Zn", "Zn", "Zn", "Zn", "Zn", "Ge", "Ge", "Ge", "Ge", "Ge", "Si", "Si", "Si", "Si", "Si", "Ge", "Ge", "Ge", "Ge", "Ge", "Si", "Si", "Si", "Si", "Si", "Ge", "Ge", "Ge", "Ge", "Ge", "Si", "Si", "Si", "Si", "Si", "Ge", "Ge", "Ge", "Ge", "Ge", "Si", "Si", "Si", "Si", "Si", "Ge", "Ge", "Ge", "Ge", "Ge", "Si", "Si", "Si", "Si", "Si", "Ge", "Ge", "Ge", "Ge", "Ge", "Si", "Si", "Si", "Si", "Si", "Ge", "Ge", "Ge", "Ge", "Ge", "Si", "Si", "Si", "Si", "Si", "Ge", "Ge", "Ge", "Ge", "Ge", "Si", "Si", "Si", "Si", "Si", "Ge", "Ge", "Ge", "Ge", "Ge", "Zn", "Zn", "Zn", "Zn", "Zn", "Ag", "Zn", "Ag", "Zn", "Ag", "Ag", "Ag", "Ag", "Ag", "Ag", "Ag", "Ag", "Zn", "Ag", "Zn", "Zn", "Zn", "Zn", "Zn", "Zn", "Zn", "Zn", "Zn", "Zn", "Zn", "Ag", "Ag", "Ag", "Ag", "Ag", "Ag", "Zn", "Zn", "Zn", "Zn", "Zn", "Zn", "Ag", "Ag", "Ag", "Ag", "Ag", "Ag"], "cartesian_positions_angstrom": [[-3.738, 5.814, -15.368], [0.776, 8.482, -15.388], [3.553, 7.104, -15.314], [1.555, 3.177, -15.263], [-1.725, 9.747, -15.348], [-1.114, 4.516, -15.336], [-3.984, 8.437, -14.794], [1.162, 5.844, -14.815], [-0.76, 1.899, -14.84], [-1.437, 7.094, -14.755], [-3.399, 3.224, -14.735], [-5.964, 4.449, -14.542], [2.156, 7.81, -13.025], [-5.013, 6.513, -12.913], [-0.449, 9.068, -12.905], [-2.472, 5.147, -12.882], [0.176, 3.854, -12.864], [-3.084, 10.414, -12.701], [2.444, 5.245, -12.55], [-2.667, 7.769, -12.417], [-2.1, 2.518, -12.46], [-0.14, 6.526, -12.402], [0.522, 1.215, -12.304], [-4.829, 4.062, -11.905], [-3.981, 2.208, -10.494], [-3.897, 6.415, -10.387], [-3.882, 9.126, -10.373], [-0.034, 5.256, -10.286], [-0.008, 2.659, -10.303], [-2.01, 2.06, -9.088], [1.979, 5.748, -9.04], [-1.954, 9.739, -9.047], [-5.874, 5.99, -9.017], [-1.988, 5.845, -8.996], [1.978, 7.84, -7.769], [-5.917, 3.927, -7.716], [-1.898, 7.816, -7.613], [-2.052, 3.919, -7.576], [-5.865, 7.839, -7.508], [0.062, 7.836, -6.262], [-3.997, 3.92, -6.232], [-3.87, 7.837, -6.214], [-0.019, 0.006, -6.289], [-0.043, 3.923, -6.222], [-3.921, 1.96, -4.852], [-3.921, 5.881, -4.852], [-3.921, 9.802, -4.852], [0.0, 1.96, -4.852], [0.0, 5.881, -4.852], [1.96, 5.881, -3.465], [-1.96, 1.96, -3.465], [-1.96, 5.881, -3.465], [-1.96, 9.802, -3.465], [-5.881, 5.881, -3.465], [1.96, 7.841, -2.079], [-1.96, 3.921, -2.079], [-1.96, 7.841, -2.079], [-5.881, 3.921, -2.079], [1.96, 3.921, -2.079], [-3.921, 7.841, -0.693], [0.0, 0.0, -0.693], [0.0, 3.921, -0.693], [0.0, 7.841, -0.693], [-3.921, 3.921, -0.693], [-3.921, 9.802, 0.693], [0.0, 1.96, 0.693], [0.0, 5.881, 0.693], [-3.921, 1.96, 0.693], [-3.921, 5.881, 0.693], [-1.96, 5.881, 2.079], [-1.96, 9.802, 2.079], [-5.881, 5.881, 2.079], [1.96, 5.881, 2.079], [-1.96, 1.96, 2.079], [-1.96, 7.841, 3.465], [-5.881, 3.921, 3.465], [1.96, 3.921, 3.465], [1.96, 7.841, 3.465], [-1.96, 3.921, 3.465], [0.0, 3.921, 4.852], [0.0, 7.841, 4.852], [-3.921, 3.921, 4.852], [-3.921, 7.841, 4.852], [0.0, 0.0, 4.852], [-0.0, 5.878, 6.235], [-3.938, 1.972, 6.254], [-3.914, 5.882, 6.244], [-3.891, 9.791, 6.255], [0.013, 1.964, 6.237], [1.969, 5.819, 7.6], [-1.956, 2.024, 7.601], [-1.953, 5.941, 7.637], [-5.87, 5.829, 7.641], [-1.952, 9.802, 7.711], [1.971, 7.841, 8.85], [-5.869, 7.765, 9.024], [-1.947, 4.006, 9.016], [-5.871, 3.921, 9.132], [-1.941, 7.845, 9.137], [0.012, 3.92, 10.421], [0.153, 7.833, 10.383], [3.798, 7.862, 10.369], [-3.858, 3.962, 10.504], [-3.95, 7.808, 10.51], [0.66, 5.86, 11.699], [-3.331, 1.943, 11.735], [-4.453, 9.838, 11.74], [-0.64, 1.982, 11.694], [-3.926, 5.881, 12.004], [-2.843, 7.833, 13.666], [-5.046, 4.05, 13.68], [-0.003, 3.959, 14.548], [-0.341, 6.595, 13.841], [0.274, 1.353, 13.884], [-0.627, 9.272, 14.082], [-2.138, 2.626, 13.93], [-3.326, 10.439, 14.117], [2.096, 5.3, 13.892], [-2.553, 5.203, 14.207], [-5.316, 6.659, 14.211], [1.934, 7.88, 14.602], [-1.653, 7.296, 16.032], [-3.669, 3.341, 16.075], [-4.253, 8.538, 16.076], [-6.244, 4.59, 16.058], [-0.986, 2.038, 16.355], [1.415, 3.233, 16.784], [0.927, 5.898, 16.351], [-1.46, 4.717, 16.731], [-1.995, 9.854, 16.738], [-3.953, 5.934, 16.712], [3.347, 7.176, 16.802], [0.518, 8.619, 16.797], [0.38, 1.314, 18.545], [2.352, 5.229, 18.512], [-2.412, 2.713, 18.492], [-0.46, 6.66, 18.491], [-4.965, 3.988, 18.441], [-2.963, 7.899, 18.421], [1.937, 7.908, 18.964], [-0.048, 3.974, 18.937], [-0.711, 9.238, 19.136], [-2.679, 5.294, 19.096], [-3.278, 10.481, 19.159], [-5.218, 6.585, 19.155], [3.14, 7.298, 21.456], [1.207, 3.356, 21.42], [0.569, 8.559, 21.492], [-1.317, 4.639, 21.438], [-1.921, 9.815, 21.567], [-3.982, 5.95, 21.513], [0.918, 5.966, 20.772], [-1.061, 2.037, 20.844], [-1.71, 7.235, 20.885], [-3.654, 3.37, 20.898], [-4.297, 8.579, 20.989], [-6.261, 4.612, 20.962]]}}, {"contact_face": "(100)", "contact_strains_percent": [-7.0, -7.0], "area_angstrom2": 76.9, "formula": "Ag36Ge45Si40Zn45", "electron_barrier_eV": 0.79, "hole_barrier_eV": 0.24, "interface_energy_J_per_m2": 0.87, "k_mesh": [4, 4, 1], "largest_force_eV_per_angstrom": 0.047, "relaxation_settled": true, "thickest_mixed_layer_angstrom": 0.0, "contact_atoms": 81, "contact_atoms_over_3.6_angstrom_from_the_semiconductors": 63, "structure_from_the_learned_potential": {"lattice_angstrom": [[3.921, 7.841, 0.0], [-7.841, 3.921, 0.0], [2.208, -4.833, 40.704]], "species": ["Ag", "Ag", "Ag", "Ag", "Ag", "Ag", "Ag", "Ag", "Ag", "Zn", "Zn", "Zn", "Zn", "Zn", "Zn", "Zn", "Zn", "Zn", "Ge", "Ge", "Ge", "Ge", "Ge", "Si", "Si", "Si", "Si", "Si", "Ge", "Ge", "Ge", "Ge", "Ge", "Si", "Si", "Si", "Si", "Si", "Ge", "Ge", "Ge", "Ge", "Ge", "Si", "Si", "Si", "Si", "Si", "Ge", "Ge", "Ge", "Ge", "Ge", "Si", "Si", "Si", "Si", "Si", "Ge", "Ge", "Ge", "Ge", "Ge", "Si", "Si", "Si", "Si", "Si", "Ge", "Ge", "Ge", "Ge", "Ge", "Si", "Si", "Si", "Si", "Si", "Ge", "Ge", "Ge", "Ge", "Ge", "Si", "Si", "Si", "Si", "Si", "Ge", "Ge", "Ge", "Ge", "Ge", "Si", "Si", "Si", "Si", "Si", "Ge", "Ge", "Ge", "Ge", "Ge", "Zn", "Zn", "Zn", "Zn", "Zn", "Zn", "Zn", "Zn", "Zn", "Ag", "Ag", "Ag", "Ag", "Ag", "Ag", "Ag", "Ag", "Ag", "Zn", "Zn", "Zn", "Zn", "Zn", "Zn", "Zn", "Zn", "Zn", "Ag", "Ag", "Ag", "Ag", "Ag", "Ag", "Ag", "Ag", "Ag", "Zn", "Zn", "Zn", "Zn", "Zn", "Zn", "Zn", "Zn", "Zn", "Ag", "Ag", "Ag", "Ag", "Ag", "Ag", "Ag", "Ag", "Ag", "Zn", "Zn", "Zn", "Zn", "Zn", "Zn", "Zn", "Zn", "Zn"], "cartesian_positions_angstrom": [[-4.147, 10.44, -14.317], [-0.24, 5.228, -14.299], [-4.18, 3.914, -14.355], [-2.831, 6.536, -14.337], [-1.571, 9.117, -14.286], [-6.812, 5.218, -14.054], [1.205, 7.873, -14.108], [-1.477, 2.635, -14.032], [-5.561, 7.794, -14.052], [-3.579, 1.938, -12.52], [-4.736, 5.849, -12.482], [-2.299, 4.649, -12.471], [1.769, 5.892, -12.437], [-6.043, 3.199, -12.442], [-0.868, 7.352, -12.376], [-3.462, 8.233, -12.363], [3.258, 8.031, -12.05], [0.242, 3.768, -12.043], [-3.832, 9.837, -10.556], [-0.078, 5.876, -10.534], [-0.04, 1.953, -10.462], [-3.912, 5.144, -10.281], [-3.909, 2.604, -10.243], [1.968, 5.921, -9.176], [-5.923, 5.779, -9.053], [-1.956, 5.808, -9.015], [-1.972, 9.873, -9.007], [-1.926, 2.054, -8.988], [-5.853, 7.844, -7.748], [-1.965, 7.842, -7.692], [1.938, 7.853, -7.693], [-5.941, 3.917, -7.542], [-1.897, 3.936, -7.527], [-0.009, 7.837, -6.273], [-3.922, 3.925, -6.226], [-3.925, 7.843, -6.283], [-0.064, 0.001, -6.222], [0.08, 3.925, -6.233], [-3.921, 1.96, -4.852], [-3.921, 5.881, -4.852], [-3.921, 9.802, -4.852], [0.0, 1.96, -4.852], [0.0, 5.881, -4.852], [1.96, 5.881, -3.465], [-1.96, 1.96, -3.465], [-1.96, 5.881, -3.465], [-1.96, 9.802, -3.465], [-5.881, 5.881, -3.465], [1.96, 7.841, -2.079], [-1.96, 3.921, -2.079], [-1.96, 7.841, -2.079], [-5.881, 3.921, -2.079], [1.96, 3.921, -2.079], [-3.921, 7.841, -0.693], [0.0, 0.0, -0.693], [0.0, 3.921, -0.693], [0.0, 7.841, -0.693], [-3.921, 3.921, -0.693], [-3.921, 9.802, 0.693], [0.0, 1.96, 0.693], [0.0, 5.881, 0.693], [-3.921, 1.96, 0.693], [-3.921, 5.881, 0.693], [-1.96, 5.881, 2.079], [-1.96, 9.802, 2.079], [-5.881, 5.881, 2.079], [1.96, 5.881, 2.079], [-1.96, 1.96, 2.079], [-1.96, 7.841, 3.465], [-5.881, 3.921, 3.465], [1.96, 3.921, 3.465], [1.96, 7.841, 3.465], [-1.96, 3.921, 3.465], [0.0, 3.921, 4.852], [0.0, 7.841, 4.852], [-3.921, 3.921, 4.852], [-3.921, 7.841, 4.852], [0.0, 0.0, 4.852], [0.015, 5.879, 6.248], [-3.925, 1.961, 6.23], [-3.937, 5.876, 6.246], [-3.93, 9.814, 6.243], [0.019, 1.948, 6.247], [-1.966, 5.872, 7.605], [-1.959, 1.89, 7.599], [-1.967, 9.883, 7.618], [1.971, 5.868, 7.672], [-5.88, 5.874, 7.686], [-1.97, 7.898, 8.903], [-1.957, 3.851, 8.922], [1.956, 7.817, 9.081], [-5.871, 7.833, 9.089], [-5.88, 3.942, 9.14], [-0.09, 7.866, 10.364], [-0.07, 3.899, 10.385], [-3.832, 7.834, 10.403], [-3.814, 3.864, 10.439], [3.884, 7.845, 10.568], [-0.631, 5.882, 11.615], [-3.171, 5.874, 11.661], [0.009, 9.744, 11.846], [-3.909, 9.712, 11.915], [-0.036, 2.046, 11.941], [-1.807, 10.029, 13.433], [1.759, 9.109, 13.441], [-6.265, 6.307, 13.745], [-5.373, 8.908, 13.765], [-1.241, 3.722, 13.825], [-3.883, 5.029, 13.863], [-3.946, 11.538, 13.833], [-2.702, 7.481, 13.835], [0.041, 6.183, 13.889], [-5.833, 4.211, 15.442], [-0.67, 8.291, 15.393], [-3.255, 2.961, 15.449], [1.923, 7.047, 15.508], [0.692, 4.286, 15.666], [-4.563, 6.944, 15.718], [-1.936, 5.603, 15.725], [-3.256, 9.522, 15.692], [-0.64, 1.7, 15.702], [-3.941, 4.854, 17.401], [-1.345, 3.616, 17.445], [-6.512, 6.172, 17.397], [-1.229, 10.177, 17.412], [1.212, 8.91, 17.406], [-3.88, 11.487, 17.418], [-2.513, 7.61, 17.461], [0.04, 6.375, 17.39], [-5.224, 8.988, 17.411], [-3.243, 2.996, 19.32], [-0.639, 1.687, 19.201], [-5.869, 4.308, 19.259], [-0.627, 8.227, 19.344], [1.972, 6.942, 19.238], [-3.256, 9.546, 19.238], [-1.934, 5.605, 19.191], [0.676, 4.309, 19.154], [-4.572, 6.92, 19.149], [-3.907, 5.014, 21.026], [-1.219, 3.66, 21.05], [-6.533, 6.299, 21.046], [-1.329, 10.222, 21.041], [1.406, 8.864, 21.073], [-3.927, 11.53, 21.065], [-2.651, 7.534, 21.005], [0.04, 6.19, 21.055], [-5.25, 8.862, 21.025], [-3.258, 3.006, 22.772], [-0.63, 1.703, 22.944], [-5.861, 4.315, 22.856], [-0.65, 8.224, 22.747], [1.975, 6.909, 22.905], [-3.259, 9.527, 22.794], [-1.955, 5.62, 22.861], [0.682, 4.296, 22.94], [-4.541, 6.93, 22.858], [-3.905, 4.922, 24.659], [-1.407, 3.646, 24.673], [-6.406, 6.277, 24.688], [-1.281, 10.129, 24.672], [1.205, 8.933, 24.669], [-3.869, 11.423, 24.642], [-2.56, 7.669, 24.686], [-0.035, 6.326, 24.629], [-5.114, 8.848, 24.716]]}, "structure_relaxed_in_r2scan": {"lattice_angstrom": [[3.921, 7.841, 0.0], [-7.841, 3.921, 0.0], [2.189, -4.817, 40.657]], "species": ["Ag", "Ag", "Ag", "Ag", "Ag", "Ag", "Ag", "Ag", "Ag", "Zn", "Zn", "Zn", "Zn", "Zn", "Zn", "Zn", "Zn", "Zn", "Ge", "Ge", "Ge", "Ge", "Ge", "Si", "Si", "Si", "Si", "Si", "Ge", "Ge", "Ge", "Ge", "Ge", "Si", "Si", "Si", "Si", "Si", "Ge", "Ge", "Ge", "Ge", "Ge", "Si", "Si", "Si", "Si", "Si", "Ge", "Ge", "Ge", "Ge", "Ge", "Si", "Si", "Si", "Si", "Si", "Ge", "Ge", "Ge", "Ge", "Ge", "Si", "Si", "Si", "Si", "Si", "Ge", "Ge", "Ge", "Ge", "Ge", "Si", "Si", "Si", "Si", "Si", "Ge", "Ge", "Ge", "Ge", "Ge", "Si", "Si", "Si", "Si", "Si", "Ge", "Ge", "Ge", "Ge", "Ge", "Si", "Si", "Si", "Si", "Si", "Ge", "Ge", "Ge", "Ge", "Ge", "Zn", "Zn", "Zn", "Zn", "Zn", "Zn", "Zn", "Zn", "Zn", "Ag", "Ag", "Ag", "Ag", "Ag", "Ag", "Ag", "Ag", "Ag", "Zn", "Zn", "Zn", "Zn", "Zn", "Zn", "Zn", "Zn", "Zn", "Ag", "Ag", "Ag", "Ag", "Ag", "Ag", "Ag", "Ag", "Ag", "Zn", "Zn", "Zn", "Zn", "Zn", "Zn", "Zn", "Zn", "Zn", "Ag", "Ag", "Ag", "Ag", "Ag", "Ag", "Ag", "Ag", "Ag", "Zn", "Zn", "Zn", "Zn", "Zn", "Zn", "Zn", "Zn", "Zn"], "cartesian_positions_angstrom": [[-4.133, 10.45, -14.31], [-0.228, 5.196, -14.278], [-4.163, 3.917, -14.369], [-2.81, 6.527, -14.309], [-1.562, 9.108, -14.286], [-6.789, 5.232, -14.084], [1.222, 7.859, -14.049], [-1.466, 2.613, -14.019], [-5.526, 7.802, -14.015], [-3.584, 1.942, -12.511], [-4.748, 5.837, -12.465], [-2.278, 4.61, -12.439], [1.803, 5.882, -12.379], [-6.014, 3.211, -12.46], [-0.881, 7.361, -12.347], [-3.423, 8.223, -12.32], [3.273, 8.09, -12.089], [0.277, 3.709, -12.071], [-3.844, 9.87, -10.561], [-0.096, 5.833, -10.53], [-0.052, 1.956, -10.402], [-3.925, 5.157, -10.256], [-3.918, 2.625, -10.224], [1.956, 5.913, -9.158], [-5.928, 5.784, -9.019], [-1.974, 5.809, -9.004], [-1.981, 9.88, -9.004], [-1.949, 2.05, -8.963], [-5.853, 7.843, -7.729], [-1.967, 7.844, -7.692], [1.927, 7.849, -7.684], [-5.938, 3.917, -7.531], [-1.915, 3.94, -7.516], [-0.017, 7.836, -6.268], [-3.928, 3.923, -6.214], [-3.92, 7.844, -6.276], [-0.066, -0.001, -6.221], [0.071, 3.925, -6.231], [-3.921, 1.96, -4.852], [-3.921, 5.881, -4.852], [-3.921, 9.802, -4.852], [0.0, 1.96, -4.852], [0.0, 5.881, -4.852], [1.96, 5.881, -3.465], [-1.96, 1.96, -3.465], [-1.96, 5.881, -3.465], [-1.96, 9.802, -3.465], [-5.881, 5.881, -3.465], [1.96, 7.841, -2.079], [-1.96, 3.921, -2.079], [-1.96, 7.841, -2.079], [-5.881, 3.921, -2.079], [1.96, 3.921, -2.079], [-3.921, 7.841, -0.693], [0.0, 0.0, -0.693], [0.0, 3.921, -0.693], [0.0, 7.841, -0.693], [-3.921, 3.921, -0.693], [-3.921, 9.802, 0.693], [0.0, 1.96, 0.693], [0.0, 5.881, 0.693], [-3.921, 1.96, 0.693], [-3.921, 5.881, 0.693], [-1.96, 5.881, 2.079], [-1.96, 9.802, 2.079], [-5.881, 5.881, 2.079], [1.96, 5.881, 2.079], [-1.96, 1.96, 2.079], [-1.96, 7.841, 3.465], [-5.881, 3.921, 3.465], [1.96, 3.921, 3.465], [1.96, 7.841, 3.465], [-1.96, 3.921, 3.465], [0.0, 3.921, 4.852], [0.0, 7.841, 4.852], [-3.921, 3.921, 4.852], [-3.921, 7.841, 4.852], [0.0, 0.0, 4.852], [0.016, 5.879, 6.246], [-3.924, 1.961, 6.233], [-3.936, 5.875, 6.242], [-3.93, 9.811, 6.242], [0.02, 1.949, 6.245], [-1.964, 5.868, 7.595], [-1.955, 1.892, 7.6], [-1.968, 9.872, 7.618], [1.972, 5.862, 7.668], [-5.877, 5.875, 7.679], [-1.977, 7.882, 8.898], [-1.949, 3.856, 8.917], [1.96, 7.812, 9.072], [-5.871, 7.829, 9.088], [-5.876, 3.94, 9.128], [-0.086, 7.847, 10.341], [-0.068, 3.895, 10.389], [-3.834, 7.822, 10.403], [-3.812, 3.865, 10.415], [3.891, 7.838, 10.555], [-0.642, 5.88, 11.601], [-3.167, 5.866, 11.65], [0.01, 9.734, 11.792], [-3.89, 9.706, 11.921], [-0.062, 2.04, 11.958], [-1.742, 10.033, 13.478], [1.7, 9.118, 13.501], [-6.255, 6.346, 13.727], [-5.382, 8.874, 13.743], [-1.261, 3.749, 13.852], [-3.86, 5.02, 13.857], [-3.928, 11.569, 13.784], [-2.658, 7.494, 13.832], [0.03, 6.175, 13.89], [-5.837, 4.242, 15.415], [-0.648, 8.291, 15.407], [-3.276, 2.975, 15.485], [1.942, 7.047, 15.47], [0.693, 4.299, 15.68], [-4.554, 6.953, 15.705], [-1.938, 5.609, 15.773], [-3.229, 9.531, 15.688], [-0.648, 1.7, 15.714], [-3.955, 4.887, 17.424], [-1.324, 3.609, 17.462], [-6.522, 6.17, 17.387], [-1.245, 10.201, 17.435], [1.235, 8.908, 17.423], [-3.88, 11.482, 17.424], [-2.559, 7.61, 17.483], [0.052, 6.399, 17.397], [-5.187, 9.011, 17.396], [-3.239, 2.994, 19.314], [-0.642, 1.687, 19.215], [-5.868, 4.316, 19.269], [-0.636, 8.24, 19.328], [1.97, 6.94, 19.241], [-3.251, 9.555, 19.258], [-1.923, 5.615, 19.191], [0.698, 4.332, 19.132], [-4.596, 6.925, 19.16], [-3.889, 5.016, 21.002], [-1.212, 3.687, 21.028], [-6.554, 6.303, 21.037], [-1.328, 10.223, 21.033], [1.39, 8.855, 21.068], [-3.932, 11.537, 21.064], [-2.651, 7.552, 21.0], [0.046, 6.201, 21.05], [-5.234, 8.874, 21.03], [-3.262, 3.008, 22.752], [-0.64, 1.735, 22.91], [-5.852, 4.323, 22.81], [-0.648, 8.231, 22.744], [1.973, 6.91, 22.899], [-3.257, 9.542, 22.789], [-1.959, 5.63, 22.821], [0.69, 4.283, 22.945], [-4.539, 6.931, 22.842], [-3.916, 4.93, 24.633], [-1.435, 3.663, 24.655], [-6.384, 6.252, 24.681], [-1.28, 10.15, 24.63], [1.229, 8.951, 24.627], [-3.872, 11.477, 24.6], [-2.569, 7.67, 24.647], [-0.035, 6.303, 24.589], [-5.113, 8.846, 24.693]]}}], "run_times": ["structure search with the learned potential PET-MAD, 3 runs (157 to 166 atoms): 628 to 913 s each on 16 vCPUs (AMD EPYC).", "r²SCAN relaxation in our DFT code, 3 runs (157 to 166 atoms): 176 to 227 s each on 16 vCPUs (AMD EPYC, Intel Xeon).", "r²SCAN single point in our DFT code (160 atoms): 409 s on 60 vCPUs (AMD EPYC).", "r²SCAN single point in our DFT code, 2 runs (157 to 166 atoms): 195 to 345 s each on 60 vCPUs (AMD EPYC, Intel Xeon)."]}